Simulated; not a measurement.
{"formula": "Zr3Ti3NiSb2", "space_group": "P-62m", "property": "Mössbauer parameters", "of": {"nucleus": "121Sb"}, "method": {"name": "r²SCAN", "program": "dft", "known_error": "In our tests its isomer shifts missed 16 measured ones by 0.5 mm/s on average, and its quadrupole couplings missed 83 measured ones of various elements, three of them Sb's, by 10% in the median."}, "notes": ["The parameters are for atoms at rest. Velocities are for the γ ray of 37.13 keV. The coupling is eQVzz, for the ground level's tabulated quadrupole moment Q of −543 mb (Stone, IAEA, INDC(NDS)-0833, 2021).", "The hyperfine field rests on the calculated magnetic order, leaves out its orbital and dipolar parts, and isn't given as a value. At Sb in Pd₂MnSb it was 15% too large (Phys. Rev. C 13, OSTI 7362589).", "The isomer shift is against InSb, from the density at the nucleus by a straight line that is fitted to the measured shifts of 16 sites. In our tests that line put InSb itself at +0.47 mm/s, and not at zero. How well it ranks similar crystals hasn't been tested.", "Spin–orbit coupling is left out, which can move the gradients at and beside Sb. In our tests it moved some heavy elements' by next to nothing, and Bi's in Bi₂Se₃ by over half.", "The gradients are those of the magnetic state, whose order, uneven filling of the orbitals or slight distortion can give a site a gradient or an asymmetry that the structure's symmetry forbids."], "caution": "The crystal's structure or ground state is in some doubt; see the notes after the results.", "values": {"sites": {"Sb": {"isomer_shift_mm_per_s": 2.25, "quadrupole_coupling_mm_per_s": 0.49, "Vzz_1e21_V_per_m2": -1.11, "asymmetry": 0.29, "Vzz_axis": "along c", "contact_hyperfine_field_T": null}}}, "structure": {"cell": {"a": 7.388, "c": 3.713}, "sites": [["Zr", "3f", 0.3906, 0, 0], ["Ti", "3g", 0.771, 0, 0.5], ["Ni", "1a", 0, 0, 0], ["Sb", "2d", "1/3", "2/3", 0.5]], "relaxed_in": "r²SCAN", "starting_structure": "a calculated one from the Open Quantum Materials Database"}, "ground_state": {"method": "r²SCAN", "program": "dft", "energy_above_hull_meV_per_atom": 0, "magnetic_order": "antiferromagnetic"}, "notes_on_the_results": {"notes": ["At Sb the calculation gives a contact hyperfine field of size 1.4 T.", "By Löwdin's projections, Sb's valence shell holds 1.48 s and 3.85 p electrons, of which the p orbital along the axis of Vzz holds 1.26 electrons, and the two across it 1.29 each on average. These counts move charge from anions to cations, so they compare only between sites with like neighbours, and to about 0.03 electron. In our tests an imbalance of under 0.2 electron followed the gradient poorly. In a few test crystals an s electron was worth about −19 mm/s of shift, and a p electron +1.", "The remaining notes are on the crystal's structure and ground state.", "Only some starts reach its moments, and DFT often gives such a metal moments that the real one lacks, so this one's may not be real.", "In its magnetic order, a distortion shifts atoms by up to 0.01 Å, which is averaged out in the structure that is given."]}, "run_times": {"this_property": ["r²SCAN single point with electric field gradients, 2 runs (18 atoms, spin-polarised): 70 s (245 k-points) and 1.9 min (576 k-points) on 16 vCPUs (AMD EPYC).", "r²SCAN single point (18 atoms, 512 k-points, spin-polarised): 2.5 min on 16 vCPUs (AMD EPYC).", "Together these used 90 vCPU-minutes."]}}